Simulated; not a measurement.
{"formula": "Tl3PaGe2Te6", "space_group": "C2/m", "property": "effective masses", "method": {"name": "r²SCAN+rVV10 without spin–orbit coupling or phonons, as the bare bands' conductivity masses, averaged over each edge's carriers at 300 K", "program": "The DFT code and BoltzTraP2 26.3.1"}, "notes": ["A carrier's mass is the harmonic mean over directions.", "The distance to the next band is the least at one k-point, among the states within 0.1 eV of the edge.", "A density-of-states mass gives the effective density of states at 300 K, and can lie under the conductivity mass where a band isn't parabolic.", "In reality an actinide's 5f bands are much changed by spin–orbit coupling and by correlation, which are left out, so the figures for any edge that is made of them are only a rough guide.", "Coordinates of k are in the reciprocal axes of the conventional cell.", "The remaining notes are on the crystal's structure and ground state.", "Few compounds of Pa have been made, so a missing competing phase is likelier than usual.", "Without spin–orbit coupling, a narrow gap in r²SCAN+rVV10 of a compound of Sb, Te, Hg or Tl can be too wide as well as too narrow.", "With spin–orbit coupling a gap in r²SCAN+rVV10 is usually too narrow, so it needn't be nearer the real one than the gap without."], "caution": "Some of these results are doubtful; see the notes after them.", "values": {"electron_mass_mₑ": 12, "electron_masses_by_direction_mₑ": {"at 5° from c": 9.6, "along b": 13, "at 5° from the normal to the bc plane": 14}, "electron_density_of_states_mass_mₑ": 11, "effective_density_of_conduction_states_at_300_K_per_cm3": 8.6e+20, "conduction_bottom_at": "near k = (0.14, 1, 0.08)", "distance_to_the_next_conduction_band_eV": 0.01, "hole_mass_mₑ": 0.67, "hole_masses_by_direction_mₑ": {"at 7° from the normal to the ab plane": 0.5, "along b": 0.78, "at 7° from a": 0.81}, "hole_density_of_states_mass_mₑ": 0.68, "effective_density_of_valence_states_at_300_K_per_cm3": 1.4e+19, "valence_top_at": "zone-boundary point k = (0, 0, 0.5)", "distance_to_the_next_valence_band_eV": 0.37}, "structure": {"cell": {"a": 7.575, "b": 13.115, "c": 8.267, "beta": 107.74}, "sites": [["Tl", "2a", 0, 0, 0], ["Tl", "4g", 0, 0.3343, 0], ["Pa", "2d", 0, 0.5, 0.5], ["Ge", "4h", 0, 0.1674, 0.5], ["Te", "4i", 0.2368, 0, 0.708], ["Te", "8j", 0.2351, 0.3335, 0.7065]], "relaxed_in": "r²SCAN+rVV10", "starting_structure": "a calculated one from the Alexandria database"}, "ground_state": {"method": "r²SCAN+rVV10", "program": "dft", "energy_above_hull_meV_per_atom": 12, "magnetic_order": "none"}, "notes_on_the_results": {"notes": ["HSE06 puts the conduction bottom at zone-boundary point k = (0.5, 0.5, −0.5), so the electrons' masses may differ from these."], "on_the_method": {"known_error": "We have no test on bands as narrow as its electrons', whose masses depend strongly on the functional, and whose real carriers often hop as small polarons."}}, "run_times": {"this_property": ["r²SCAN+rVV10 single point with band energies, 5 runs (12 atoms, 63 k-points): from 19 s (bands at 52 k-points) to 82 s (bands at 320 k-points) on 16 vCPUs (Intel Xeon), summing to 4.5 min.", "r²SCAN+rVV10 single point with band energies (12 atoms, 63 k-points, bands at 1 k-point): 41 s on 4 vCPUs (Intel Xeon).", "BoltzTraP2, band interpolation and Boltzmann transport (12 atoms, 9 bands, 544 irreducible k-points): 10 s on 4 vCPUs (AMD EPYC).", "Together these used 76 vCPU-minutes."]}}